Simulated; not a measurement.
{"series": "Single impacts of Ar on fluorinated monoclinic HfO₂(-111), with 18.3 F per nm², after 2.3 exchanges per nm² of O for 2 F, along the normal, aimed at a point 0.1 Å from the highest Hf atom", "what_changes": "the impact's energy", "about": "These values are gathered from the members' own records, and the series may have further members that aren't given here. A pair of members is compared in the methods that have both. The methods disagree on it if two put it in opposite orders, each by more than any stated margin, and it's otherwise too close to tell if one is within that margin. Signs are counted likewise. A percentage is null where the mean size is within the margin. Agreement between methods doesn't show that they're right.", "quantities": [{"quantity": "the share of its energy that the projectile takes away, in %", "methods_and_checks": ["Each value is from one trajectory of a neutral atom into a slab at rest, by Born–Oppenheimer dynamics in VASP in the functional that is named. It hasn't been checked against measurements. The periodic cells are small, which can change what leaves and the damage. Such cells were tested against much larger ones with Ar, on a learned potential. Where either cell lost an atom off its top, both lost as many in about 70%. The counts of broken bonds differed by 28% of their mean. Bonds are judged by distance."], "members": [{"member": "25 eV", "note": "In r²SCAN: The Ar is reflected, and keeps 6.95 eV (27.8% of its energy). Nothing else leaves within 700 fs. Once relaxed, atoms of the slab that have moved by over 1 Å: 3 F (the deepest began level with the host's top), of which 1 took a like atom's place (1 with no change of bonds, as when a group turns). The furthest move is 7.81 Å. Bonds between its remaining atoms that are broken: 2 Hf–F. New ones: 1 Hf–F (1.89 Å). That is only a rearrangement, within 0.2 eV of the untouched slab's energy. Its own record lists a doubt.", "r²SCAN": 27.8}, {"member": "50 eV", "note": "In r²SCAN: The Ar is reflected, and keeps 17.69 eV (35.4% of its energy). Knocked off the top: F. Once relaxed, atoms of the slab that have moved by over 1 Å: 2 O and 9 F (the deepest began 4.1 Å beneath the host's top), of which 4 took a like atom's place. The furthest move is 4.10 Å. Bonds between its remaining atoms that are broken: 7 Hf–F and 3 Hf–O. New ones: 5 Hf–F and 3 Hf–O (2.00 to 2.27 Å).", "r²SCAN": 35.4}]}, {"quantity": "the projectile's greatest depth beneath the host's highest atom, in Å", "methods_and_checks": ["Each value is from one trajectory of a neutral atom into a slab at rest, by Born–Oppenheimer dynamics in VASP in the functional that is named. It hasn't been checked against measurements."], "members": [{"member": "25 eV", "note": "Its own record lists a doubt.", "r²SCAN": -1.63}, {"member": "50 eV", "r²SCAN": -1.38}]}, {"quantity": "the greatest kinetic energy of any of the slab's atoms, in eV", "methods_and_checks": ["Each value is from one trajectory of a neutral atom into a slab at rest, by Born–Oppenheimer dynamics in VASP in the functional that is named. It hasn't been checked against measurements."], "members": [{"member": "25 eV", "note": "Its own record lists a doubt.", "r²SCAN": 7.71}, {"member": "50 eV", "r²SCAN": 11.7}]}, {"quantity": "the potential energy at the step with the greatest force on the projectile, in eV", "methods_and_checks": ["Single points in VASP on structures from one r²SCAN trajectory for each member, counted from the slab at rest and the projectile far away. All the methods share those structures, and what an impact leaves is partly chance, so their agreement doesn't make a jump between members a trend. No such energy has been checked against a measurement."], "members": [{"member": "25 eV", "note": "Its own record lists a doubt.", "r²SCAN": 12.2, "r²SCAN+rVV10": 12.06, "PBEsol": 11.6, "RPBE": 12.74}, {"member": "50 eV", "r²SCAN": 25.97, "r²SCAN+rVV10": 25.83, "PBEsol": 25.01, "RPBE": 26.56}], "agreement": {"margin": 0.2, "all methods": {"on_each_member's_sign": {"agree": 2, "disagree": 0}, "on_each_pair's_order": {"agree": 1, "disagree": 0}}, "r²SCAN+rVV10 against r²SCAN": {"on_each_member's_sign": {"agree": 2, "disagree": 0}, "on_each_pair's_order": {"agree": 1, "disagree": 0}, "mean_difference": -0.14, "mean_absolute_difference_as_percent_of_the_mean_size": 0.7, "mean_absolute_difference_in_changes_between_members_as_percent_of_their_mean_size": 0.0}, "PBEsol against r²SCAN": {"on_each_member's_sign": {"agree": 2, "disagree": 0}, "on_each_pair's_order": {"agree": 1, "disagree": 0}, "mean_difference": -0.78, "mean_absolute_difference_as_percent_of_the_mean_size": 4.1, "mean_absolute_difference_in_changes_between_members_as_percent_of_their_mean_size": 2.6}, "RPBE against r²SCAN": {"on_each_member's_sign": {"agree": 2, "disagree": 0}, "on_each_pair's_order": {"agree": 1, "disagree": 0}, "mean_difference": 0.565, "mean_absolute_difference_as_percent_of_the_mean_size": 3.0, "mean_absolute_difference_in_changes_between_members_as_percent_of_their_mean_size": 0.4}}}, {"quantity": "the lasting energy of the relaxed slab and of all that left it, in eV", "methods_and_checks": ["Single points in VASP on structures from one r²SCAN trajectory for each member, counted from the slab at rest and the projectile far away. All the methods share those structures, and what an impact leaves is partly chance, so their agreement doesn't make a jump between members a trend. No such energy has been checked against a measurement. The periodic cells are small, which can change what leaves and the damage. Such cells were tested against much larger ones with Ar, on a learned potential. Where either cell lost an atom off its top, both lost as many in about 70%. The counts of broken bonds differed by 28% of their mean. Bonds are judged by distance."], "members": [{"member": "25 eV", "note": "Its own record lists a doubt.", "r²SCAN": 0.12, "r²SCAN+rVV10": 0.13, "PBEsol": 0.11, "RPBE": -0.07}, {"member": "50 eV", "r²SCAN": 8.52, "r²SCAN+rVV10": 8.56, "PBEsol": 8.66, "RPBE": 7.96}], "agreement": {"margin": 0.3, "all methods": {"on_each_member's_sign": {"agree": 1, "disagree": 0, "too_close_to_tell": 1}, "on_each_pair's_order": {"agree": 1, "disagree": 0}}, "r²SCAN+rVV10 against r²SCAN": {"on_each_member's_sign": {"agree": 1, "disagree": 0, "too_close_to_tell": 1}, "on_each_pair's_order": {"agree": 1, "disagree": 0}, "mean_difference": 0.025, "mean_absolute_difference_as_percent_of_the_mean_size": 0.6, "mean_absolute_difference_in_changes_between_members_as_percent_of_their_mean_size": 0.4}, "PBEsol against r²SCAN": {"on_each_member's_sign": {"agree": 1, "disagree": 0, "too_close_to_tell": 1}, "on_each_pair's_order": {"agree": 1, "disagree": 0}, "mean_difference": 0.065, "mean_absolute_difference_as_percent_of_the_mean_size": 1.7, "mean_absolute_difference_in_changes_between_members_as_percent_of_their_mean_size": 1.8}, "RPBE against r²SCAN": {"on_each_member's_sign": {"agree": 1, "disagree": 0, "too_close_to_tell": 1}, "on_each_pair's_order": {"agree": 1, "disagree": 0}, "mean_difference": -0.375, "mean_absolute_difference_as_percent_of_the_mean_size": 8.7, "mean_absolute_difference_in_changes_between_members_as_percent_of_their_mean_size": 4.4}}}]}